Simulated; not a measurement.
{"formula": "C24H30N4NiO2", "space_group": "P-1", "property": "relaxed structure and formation energy", "method": {"name": "r²SCAN+rVV10", "program": "dft", "known_error": "On molecular and organic crystals with hydrogen in our tests, none with a Hubbard U, it put 14 formation energies 0.1 eV per atom below their measured enthalpies, and made volumes 5% too small, on average. Its competing phases and elements may have used any of our builds. Put on one zero, their energies agreed within 0.13 meV per atom in nine of ten, but about one magnetic run in fifty ended in another state."}, "notes": ["The hull is built from a list of measured and predicted phases of these elements, in the same method. Most of those were relaxed by a learned potential and then loosely by DFT, which in a few left the potential's cell as it was.", "In our tests the cohesive energies of 22 transition metals missed by 0.4 eV per atom on average, and a compound carries its elements' errors in proportion.", "The formation energy leaves out zero-point energy, which matters with so much hydrogen.", "The cohesive energy is relative to free atoms, and not to free molecules.", "An organic compound can lie far above the hull and still keep, since its bonds change only over high barriers.", "The groups are judged by their atoms' distances, and leave out bonds to metals.", "A label such as N1 counts that element's sites, in the structure's order.", "The formation energy is relative to N₂ molecules, H₂ molecules, ferromagnetic fcc Ni, graphite and O₂ molecules.", "Our list of phases has no other structure of this formula, so none was compared.", "In a crystal of molecules, the gap in r²SCAN+rVV10 was typically 35 to 45% narrower than by G₀W₀ in our tests."], "structure": {"cell": {"a": 5.976, "b": 9.232, "c": 10.243, "alpha": 81.23, "beta": 77.52, "gamma": 82.41}, "sites": [["N", "2i", 0.2381, 0.8419, 0.0117], ["N", "2i", 0.3857, 0.8009, 0.8938], ["H", "2i", 0.01, 0.6572, 0.9684], ["H", "2i", 0.0754, 0.4893, 0.5922], ["H", "2i", 0.0935, 0.1744, 0.5108], ["H", "2i", 0.1307, 0.4885, 0.1728], ["H", "2i", 0.1954, -0.0115, 0.564], ["H", "2i", 0.222, 0.7282, 0.3391], ["H", "2i", 0.2749, 0.1801, 0.2093], ["H", "2i", 0.3448, 0.1333, 0.5825], ["H", "2i", 0.3389, 0.2693, 0.8987], ["H", "2i", 0.4246, 0.6231, 0.4992], ["H", "2i", 0.3763, 0.0678, 0.0808], ["H", "2i", 0.4358, 0.2307, 0.3619], ["H", "2i", 0.4703, 0.0192, 0.2362], ["H", "2i", 0.46, 0.399, 0.9638], ["H", "2i", 0.5098, 0.5954, 0.2138], ["Ni", "1a", 0, 0, 0], ["C", "2i", 0.0221, 0.568, 0.7853], ["C", "2i", 0.032, 0.1111, 0.7258], ["C", "2i", 0.1005, 0.6502, 0.8656], ["C", "2i", 0.1359, 0.5564, 0.6529], ["C", "2i", 0.1664, 0.7931, 0.2526], ["C", "2i", 0.1727, 0.1021, 0.5866], ["C", "2i", 0.2971, 0.7711, 0.1244], ["C", "2i", 0.2984, 0.7243, 0.8144], ["C", "2i", 0.3312, 0.6304, 0.6018], ["C", "2i", 0.4123, 0.7133, 0.6804], ["C", "2i", 0.4246, 0.1113, 0.1626], ["C", "2i", 0.4877, 0.333, 0.8812], ["O", "2i", 0.1129, 0.0251, 0.8189]], "relaxed_in": "r²SCAN+rVV10", "before_relaxation": {"source": "a measured one from the Crystallography Open Database", "space_group": "P-1", "cell": {"a": 6.17, "b": 9.435, "c": 10.289, "alpha": 81.89, "beta": 77.66, "gamma": 81.55}, "sites": [["N", "2i", 0.2386, 0.8445, 0.0113], ["N", "2i", 0.3854, 0.7996, 0.8939], ["H", "2i", 0.0301, 0.6658, 0.9549], ["H", "2i", 0.0803, 0.51, 0.6029], ["H", "2i", 0.0973, 0.168, 0.5269], ["H", "2i", 0.1032, 0.4673, 0.177], ["H", "2i", 0.1882, 0.0058, 0.569], ["H", "2i", 0.2144, 0.7469, 0.325], ["H", "2i", 0.3059, 0.1691, 0.2067], ["H", "2i", 0.3162, 0.1327, 0.5885], ["H", "2i", 0.3687, 0.2812, 0.9054], ["H", "2i", 0.3958, 0.6246, 0.5161], ["H", "2i", 0.3969, 0.0678, 0.0916], ["H", "2i", 0.4665, 0.2428, 0.3559], ["H", "2i", 0.4865, 0.0345, 0.2273], ["H", "2i", 0.4942, 0.3972, 0.9475], ["H", "2i", 0.4982, 0.6125, 0.2059], ["Ni", "1a", 0, 0, 0], ["C", "2i", 0.0257, 0.5782, 0.7872], ["C", "2i", 0.0314, 0.1123, 0.7285], ["C", "2i", 0.1053, 0.6579, 0.866], ["C", "2i", 0.1341, 0.5646, 0.6561], ["C", "2i", 0.1634, 0.7974, 0.2496], ["C", "2i", 0.1705, 0.104, 0.5912], ["C", "2i", 0.293, 0.7743, 0.1236], ["C", "2i", 0.2969, 0.727, 0.8146], ["C", "2i", 0.3222, 0.6328, 0.6051], ["C", "2i", 0.4044, 0.7123, 0.6813], ["C", "2i", 0.436, 0.1104, 0.1627], ["C", "2i", 0.4995, 0.3324, 0.8813], ["O", "2i", 0.113, 0.0293, 0.8215]]}}, "values": {"formation_energy_eV_per_atom": -0.095, "energy_above_hull_meV_per_atom": 182, "cohesive_energy_eV_per_atom": 4.76, "band_gap_eV": 2.04, "gap_is_direct": false, "least_direct_gap_eV": 2.07, "density_g_per_cm3": 1.42, "volume_Å3_per_atom": 8.89, "magnetic_order": "none", "covalent_groups_of_non_metals_per_formula_unit": {"C12H15N2O": 2}, "dimensions_of_bonding": 0, "is_polar": false, "nearest_neighbours_Å": {"H–C": 1.08, "C–O": 1.28, "N–C": 1.33, "Ni–O": 1.82}, "neighbours": {"N1": "1 C at 1.33 Å, 1 N at 1.40 Å (C–N–N 114°) and 1 Ni at 1.91 Å", "N2": "2 C at 1.38 and 1.45 Å and 1 N at 1.40 Å", "H1, H2, H3, H4, H5, H6, H7, H8, H9, H10, H11, H12, H13, H14 and H15": "1 C at 1.08 to 1.10 Å", "Ni": "2 O at 1.82 Å and 2 N at 1.91 Å [NiO₂N₂ square]", "C1, C3, C4, C5, C9 and C10": "1 H at 1.08 to 1.09 Å and 2 C at 1.38 to 1.41 Å (C–C–C 118 to 124°)", "C2": "1 O at 1.28 Å and 2 C at 1.38 and 1.50 Å", "C6 and C12": "3 H at 1.09 to 1.10 Å and 1 C at 1.50 Å", "C7 and C8": "1 N at 1.33 to 1.38 Å and 2 C at 1.40 to 1.50 Å", "C11": "3 H at 1.09 Å and 1 N at 1.45 Å", "O": "1 C at 1.28 Å and 1 Ni at 1.82 Å (C–O–Ni 129°)"}, "lowest_mixture_of_other_formulas": [{"formula": "C", "share_of_atoms": 0.336}, {"formula": "CH4", "space_group": "I-43m", "share_of_atoms": 0.287, "formation_energy_eV_per_atom": -0.258, "structure_is_from": "the Materials Project"}, {"formula": "NH3·H2O", "space_group": "Pbca", "share_of_atoms": 0.23, "formation_energy_eV_per_atom": -0.675}, {"formula": "NH3", "space_group": "P2_13", "share_of_atoms": 0.131, "formation_energy_eV_per_atom": -0.365, "structure_is_from": "the Materials Project"}, {"formula": "Ni", "share_of_atoms": 0.016}], "energy_above_that_mixture_meV_per_atom": 182}, "measured": ["Measured at 213 K: a = 6.170 Å, b = 9.435 Å, c = 10.289 Å, α = 81.89°, β = 77.66° and γ = 81.55° (Gaona et al., Dalton transactions, 2015; COD 7034181). The relaxed volume is 5.7% smaller. In the measured cell, the relaxed fractional coordinates put every atom but H within 0.11 Å of its measured place, and every H within 0.28 Å. A measured place of H is often rough, above all where it was found with X-rays, which hardly see H and put it too near the atom that it is bonded to."], "notes_on_the_results": {"notes": ["DFT reaches this structure both by itself and after a learned potential has taken the relaxation's first steps. No distortion of lower symmetry was looked for, except any that an order of spins or orbitals brings, so the crystal may be unstable against one.", "Its volume ends 6% smaller than in the measured structure from which it began. The calculation leaves out thermal and zero-point expansion.", "The strongest bonds, judged by their lengths, form separate NiC₂₄O₂N₄H₃₀ groups, and the shortest contact between those is H–H at 2.23 Å. Between atoms other than H it is C–C at 3.41 Å.", "No moments survive from a start with parallel spins.", "The band gap is indirect, from the zone-boundary point k = (0, 0.5, 0) to the zone-boundary point k = (0, 0, 0.5). The least direct gap lies at a point near k = (0.11, 0.18, −0.41). Here k is in the reciprocal axes of the conventional cell."]}, "run_times": {"relaxation_and_ground_state": ["The learned potential PET-OMat, first guess at the structure, which DFT may not use (61 atoms): 50 s on 4 vCPUs (AMD EPYC).", "r²SCAN+rVV10 single point, 2 runs (61 atoms, spin-polarised): 14 s (20 k-points) and 19 s (18 k-points) on 16 vCPUs (AMD EPYC).", "r²SCAN+rVV10 relaxation, 5 runs (61 atoms): from 14 s (40 k-points, 2 steps) to 1.8 min (40 k-points, spin-polarised, 17 steps) on 16 vCPUs (AMD EPYC), summing to 4.2 min.", "r²SCAN+rVV10 single point with band energies, 3 runs (61 atoms, 20 k-points): from 10 s (bands at 15 k-points) to 20 s (bands at 84 k-points) on 16 vCPUs (AMD EPYC), summing to 46 s.", "Together these used 91 vCPU-minutes."]}}